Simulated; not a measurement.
{"formula": "Na2TlIrF8", "space_group": "Cmmm", "property": "refractive index and optical absorption", "method": {"name": "r²SCAN by independent particles, moved to HSE06's gap, without excitons, local fields, phonons or spin–orbit coupling", "program": "dft", "known_error": "In our tests on 54 crystals with direct gaps over 1.2 eV, it missed the refractive index measured below the gap by 3% on average, while Abbe numbers were about a quarter too high, and absorption near the edge was often only half the measured."}, "notes": ["The onsets share the error of HSE06's gap. We have no test on such crystals, and in our tests on nine compounds of Pd, Pt or Ir without moments, none an oxide, fluoride or chloride, HSE06 missed the measured gap by 0.3 eV on average, either way.", "In our tests on five halides of Tl or Pb, HSE06's gap with the coupling was 0.4 to 1.0 eV narrower than the measured one.", "Coordinates of k are in the reciprocal axes of the conventional cell.", "The remaining notes are on the crystal's structure and ground state.", "With spin–orbit coupling a gap in r²SCAN is usually too narrow, so it needn't be nearer the real one than the gap without."], "caution": "Some of these results are doubtful; see the notes after them.", "structure": {"cell": {"a": 6.995, "b": 7.165, "c": 6.87}, "sites": [["Na", "4k", 0, 0, 0.2631], ["Tl", "2b", 0.5, 0, 0], ["Ir", "2c", 0.5, 0, 0.5], ["F", "4g", 0.1991, 0, 0], ["F", "4h", 0.2152, 0, 0.5], ["F", "8n", 0, 0.3211, 0.2764]], "relaxed_in": "r²SCAN", "starting_structure": "a calculated one from the Alexandria database"}, "values": {"refractive_index_at_long_wavelengths": 1.76, "electronic_permittivity": 3.11, "refractive_index_at_589_nm": 2.07, "refractive_index_at_589_nm_by_polarisation": {"along a": 1.62, "along b": 1.61, "along c": 2.77}, "birefringence_at_long_wavelengths": 0.512, "birefringence_at_589_nm": 1.162, "abbe_number": null, "onset_of_direct_absorption_at_1_per_μm_eV": 1.72, "onset_above_band_gap_eV": 0.1, "onset_of_direct_absorption_at_10_per_μm_eV": 2.35, "direct_absorption_at_589_nm_per_μm": 1.4, "efficiency_of_an_ideal_solar_cell_0.5_μm_thick_by_direct_absorption_percent": 22.2}, "ground_state": {"method": "r²SCAN", "program": "dft", "energy_above_hull_meV_per_atom": 62, "magnetic_order": "none"}, "notes_on_the_results": {"notes": ["Every transition is moved up by 1.09 eV, which makes the least direct gap 1.63 eV, as in HSE06. That is also its band gap.", "The transition across r²SCAN's least direct gap, at the zone-boundary point k = (0, 0, 0.5), is forbidden or nearly so: its Kane energy 2|p|²/m is under 0.01 eV. No transition at that point up to 3.0 eV higher has a mean Kane energy of 1 eV.", "Some polarisation reaches 1 per μm at 1.69 eV, and at 2.00 eV all of them do, a spread of 0.31 eV. By axis, it is first reached at 1.69 eV along a, 1.92 eV along b and 2.00 eV along c. In between, the strongest absorption falls back to 1.9 per μm, at 2.00 eV.", "Up to 9 eV, the mean ε₂, smoothed by 0.1 eV, has peaks of 5.1 at 2.8 eV, 0.60 at 6.0 eV, 1.8 at 7.2 eV and 2.8 at 8.7 eV.", "Light of 589 nm lies above the direct gap, so the index there is the real part of a complex one, which we haven't tested and which can change fast with the wavelength. The mean index rises by 0.2721 from 656 to 486 nm, for an Abbe number of 4.0, which doesn't count, since the crystal absorbs at or near those wavelengths.", "Sunlight (AM1.5G) offers 24.7 mA/cm² above the band gap of 1.63 eV, of which a film 500 nm thick on a mirror, with no reflection at its front, absorbs 18.3. With only the radiative loss of a perfect absorber with that gap, a film's efficiency would be 22.2%. That is as uncertain as the absorption near the edge.", "The shift exceeds the gap that it corrects, so the strength of the absorption near the edge is uncertain. If p, d or f levels of Tl and Ir form a band edge, spin–orbit coupling mixes them, which can brighten a weak or forbidden transition, though not one that parity forbids, and can shrink the spread between polarisations.", "Spin–orbit coupling, which is left out, narrows the least direct gap by 0.26 eV, and may move the onsets by as much. The absorption at 589 nm could then be much stronger.", "The remaining notes are on the crystal's structure and ground state.", "The crystal's relaxation began in space group P2/m with 12 atoms in the primitive cell, and ended within 0.03 Å of the higher symmetry of space group Cmmm.", "In our tests on compounds of Rh, Ir, Pd, Pt or Au with oxygen or a halogen, so narrow a gap in r²SCAN was typically 45 to 65% narrower than HSE06's, which may itself be too wide."]}, "run_times": {"this_property": ["HSE06 single point with band energies (12 atoms, 108 k-points, bands at 4 k-points): 18 s on 16 vCPUs (AMD EPYC).", "r²SCAN single point with independent-particle optics (12 atoms, 200 k-points, 100-point k-mesh for the optics, 95 bands, k·p interpolation between the k-points): 28 s on 4 vCPUs (AMD EPYC).", "r²SCAN single point with independent-particle optics (12 atoms, 200 k-points, 1 k-point for the optics, 22 empty bands): 14 s on 4 vCPUs (AMD EPYC).", "Together these used 7.6 vCPU-minutes."]}}